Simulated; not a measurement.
{"formula": "CsPuSnCl6", "space_group": "C2", "property": "band gap", "method": {"name": "HSE06, without phonons or spin–orbit coupling", "program": "dft", "known_error": "We have no test on such magnets, and in our tests on four magnetic dioxides of actinides HSE06 missed the measured gap by 0.3 eV on average."}, "notes": ["Spin–orbit coupling, which is left out, splits a partly filled f shell, and may change this gap markedly.", "Coordinates of k are in the reciprocal axes of the conventional cell.", "The remaining notes are on the crystal's structure and ground state.", "A partly filled 5f shell has several states in r²SCAN, and a calculation can end in one that is up to 0.1 eV per atom above the lowest, with another gap and another ranking of the magnetic orders. An order of the 5f electrons can distort a crystal far more here than it really does: in our tests it strained a cubic one by 3.5%.", "r²SCAN puts the filled 5f levels of plutonium too high and the empty ones too low, so the real gap may be much wider than r²SCAN's, as it was by 1.5 to 2 eV in our tests of three dioxides.", "r²SCAN+rVV10 can choose the wrong magnetic order, or give one to a crystal that really has none."], "caution": "The crystal's structure or ground state is in some doubt; see the notes after the results.", "structure": {"cell": {"a": 6.998, "b": 13.374, "c": 7.026, "beta": 93.32}, "sites": [["Cs", "2a", 0, 0, 0], ["Pu", "2b", 0, 0.6628, 0.5], ["Sn", "2b", 0, 0.338, 0.5], ["Cl", "4c", 0.1029, 0.5134, 0.2689], ["Cl", "4c", 0.1608, 0.8024, 0.2759], ["Cl", "4c", 0.1639, 0.1946, 0.284]], "relaxed_in": "r²SCAN+rVV10", "starting_structure": "a calculated one from the Alexandria database"}, "values": {"band_gap_eV": 3.47, "gap_type": "direct", "valence_top_at": "zone-boundary point k = (0.5, 0.5, 0)", "conduction_bottom_at": "zone-boundary point k = (0.5, 0.5, 0)", "least_direct_gap_eV": 3.47, "band_gap_with_spin_orbit_eV": null}, "ground_state": {"method": "r²SCAN+rVV10", "program": "dft", "energy_above_hull_meV_per_atom": 72, "band_gap_eV": 1.13, "band_gap_with_spin_orbit_eV": 0.96, "magnetic_order": "ferromagnetic", "kind_of_order_is_decided_in_this_method": false}, "notes_on_the_results": {"notes": ["Both edges belong to the majority spin.", "HSE06 with spin–orbit coupling isn't set up here for magnets. The change that the coupling makes in r²SCAN+rVV10 would leave a gap of 3.30 eV, but what it does to this partly filled shell there needn't hold in HSE06.", "The remaining notes are on the crystal's structure and ground state.", "The crystal's relaxation began in space group P312 with 9 atoms in the primitive cell, and didn't keep that symmetry.", "The ground state's moments on plutonium are the spins alone, without the orbital moments that spin–orbit coupling brings. The real moments on plutonium, and their order, may be quite different, or they may vanish.", "The magnetic order is undecided, since the lowest states are too close to rank with confidence.", "A run with spin–orbit coupling can settle in several states, so it was started both afresh and from the saved density of a run without the coupling. The start from the density gives the values with the coupling, since it ended 32 meV per Pu atom below the fresh start, which had a gap of 0.98 eV. These starts can't rule out a still lower state. Each run that read the density was on the DFT code, and its time includes a repeat of the run that saved it."]}, "run_times": {"this_property": ["HSE06 single point with band energies, 2 runs (9 atoms, 3×3×3 k-mesh, bands at 6 k-points, spin-polarised): 3.4 to 6.0 min each on 16 vCPUs.", "PBEsol+U single point, 2 runs (9 atoms, 12 k-points, spin-polarised): 20 to 31 s each on 4 vCPUs (Intel Xeon).", "PBEsol+U search for the lowest filling of the orbitals (9 atoms, 12 k-points, spin-polarised, light settings): 1.8 min on 4 vCPUs (Intel Xeon).", "Together these used 2.7 vCPU-hours."]}}